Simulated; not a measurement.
{"step": "cyclo[CH(SiI2)CHCHCHCH]* → cyclo[CH(SiI)CHCHCHCH]* + I*", "face": "NiSi(111)", "about": "Part of a network of reactions for the thermal atomic layer deposition of NiSi on itself. The slab was cut from the crystal at rev-vdW-DF2's lattice (a = 5.156, b = 3.364, c = 5.600 Å), and is 8.2 Å thick, with its lowest 57% of atoms held and Ni and Si outermost. In rev-vdW-DF2 it had the lowest surface energy, by only 1 to 3%, of 39 endings of 9 low-index faces that aren't polar, each in its smallest cell, at chemical potentials midway between those of the film's equilibria with its two neighbouring solids. In rev-vdW-DF2's tests of this slab with Cl, CO and an adatom, a finer k-mesh than the energies' moved an energy of adsorption by up to 0.01 eV (0.8%), a wider cell (where the site was the same) by 0.009 eV (0.7%), and more held layers by 0.03 eV (2.3%), where the percentages are of those energies' mean size.", "method": "Plane-wave PAW DFT in our DFT code. rev-vdW-DF2 made the structures and vibrations, from starts that learned potentials proposed, and r²SCAN+rVV10, optB88-vdW and RPBE are single points on those structures. optB88-vdW is close kin to rev-vdW-DF2, so their agreement shows little, and RPBE has no dispersion, so it binds large fragments too weakly. A star marks what is adsorbed. Each fragment is alone in its cell on a clean face, where a film that grows is crowded and rough. Energies are electronic, with no zero-point energy unless they say so. The slab is Ni42Si48, with its lowest 51 atoms held, in a cell of 1.16 nm² by 25 Å, with a dipole correction. Its k-mesh is 2×2 shifted for structures and 3×3 shifted for energies, which are extrapolated from a Gaussian smearing of 0.2 eV. Each energy had a search for lower electronic states. rev-vdW-DF2's also tested for a magnet, and the other methods have spin only where it found one. Wavenumbers are with the slab held still, so by the reduced mass the stretch of a bond to one of its atoms is too low, by up to about half where that atom is much the lighter. Reactants and products are each at their lowest found, and apart, from runs that aren't among those timed here. Atoms count as bonded within 1.22 times the sum of their covalent radii plus 0.1 Å, and hollows of different stacking aren't told apart.", "search": "The learned potential PET-MAD began 18 scans and 40 guesses with the bonds half made, and refined the lowest, which it also tried at 24 other places. Another learned potential climbed from 32 copies of the lowest tops. DFT tried 2 of the lowest paths, and a lower one may exist. Moves between sites and conformers are taken to be faster than the step. One calculator jumped between all these structures, which is the likely cause of any warning on its trajectory's energy.", "known_errors": ["Against 15 barriers of small molecules on Ru, Rh, Ir and NiAl, derived from measurements (three are those of functionals that match molecular beams, one of them RPBE), the mean absolute error was 0.41 eV (46% of the mean size) in rev-vdW-DF2, 0.50 (55%) in r²SCAN+rVV10, 0.35 (39%) in optB88-vdW and 0.16 (18%) in RPBE. On average rev-vdW-DF2 put the 7 from the gas 0.56 eV (77%) too low, the 5 splittings on the surface 0.29 eV (31%) too low and the 3 recombinations 0.28 eV (22%) too high. In rev-vdW-DF2, 29 differences between them of over 0.2 eV (0.87 on average) were 58% off, and 86% had the right sign. So rev-vdW-DF2 missed our pass mark (0.2 eV and 25%, with differences under 50% off and 85% right in sign). RPBE met it. Trends between faces are barely tested. No measured case had a halogen, a precursor or a large ligand, or was on Mo or a silicide.", "A random 162 steps were searched again on PET-MAD alone, about three times as hard and from another seed. In rev-vdW-DF2 its top was over 0.1 eV lower (about 14% of a typical barrier) in 24, and that much higher in 11. Only 10 of the lower ones were converged saddles that lead to the products, and those were at most 0.5 eV lower.", "As a test of the program alone, VASP made r²SCAN+rVV10 single points on the same structures for 1099 steps of smaller fragments without spin. Its barriers differed from our DFT code's by a mean 0.004 eV (0.6% of their mean size), and by at most 0.03."], "outcome": "The top is a saddle that was converged on DFT's forces, with a negative curvature along its mode. DFT relaxations from its two sides gave the structures before and after it. Those could stop at 0.05 eV/Å, so either may be a shelf and no true minimum.", "top_above_the_reactants_eV": {"rev-vdW-DF2": 0.13, "r²SCAN+rVV10": 0.15, "optB88-vdW": 0.03, "RPBE": -0.08, "range": "0.23 eV, of values near zero (0.12 eV without RPBE)"}, "reaction_energy_eV": {"rev-vdW-DF2": -0.33, "r²SCAN+rVV10": -0.44, "optB88-vdW": -0.26, "RPBE": -0.44, "range": "0.18 eV, 49% of their mean size (0.18 eV without RPBE)", "signs": "agree"}, "rates": {"about": "By transition-state theory, at kT/h over the highest in free energy of the top and the two sides, with no tunnelling, diffusion or count of equivalent paths. Where two fragments meet, a constant is per site, and is to be multiplied by both coverages. The adsorbate's atoms vibrate harmonically on a rigid slab, with imaginary modes and those under 50 cm⁻¹ raised to that, which understates the entropy of what is loosely bound.", "°C": [200, 300, 400], "forward": {"rev-vdW-DF2_zero_point_change_to_the_top_eV": -0.02, "rev-vdW-DF2_prefactor_over_the_top_at_300_°C_per_s": "4.0e+13", "log10_rate_constant_per_s": {"rev-vdW-DF2": [12.3, 12.6, 12.8], "r²SCAN+rVV10": [12.2, 12.5, 12.7], "optB88-vdW": [13.0, 13.1, 13.1], "RPBE": [13.0, 13.1, 13.1], "range": [0.8, 0.6, 0.4], "range_without_RPBE": [0.8, 0.6, 0.4]}}, "backward": {"rev-vdW-DF2_zero_point_change_to_the_top_eV": 0.0, "rev-vdW-DF2_prefactor_over_the_top_at_300_°C_per_s": "2.7e+13", "log10_rate_constant_per_s": {"rev-vdW-DF2": [8.4, 9.3, 10.0], "r²SCAN+rVV10": [7.1, 8.2, 9.0], "optB88-vdW": [9.8, 10.4, 10.8], "RPBE": [7.9, 8.8, 9.5], "range": [2.7, 2.2, 1.8], "range_without_RPBE": [2.7, 2.2, 1.8]}}}, "in_rev-vdW-DF2": {"apart": {"cyclo[CH(SiI2)CHCHCHCH]*": "I to 1 Si; Si to 1 Ni; C to 1 Si (×4)", "I*": "I to 1 Si", "cyclo[CH(SiI)CHCHCHCH]*": "Si to 1 Ni and 2 Si; C to 1 Ni; C to 1 Si (×3)"}, "along_the_path": {"before": {"eV_against_the_top_on_the_structures_mesh": -0.11, "parting_Si2–I3_Å": 2.76, "bonded": "Si to 1 Ni; I to 1 Si; C to 1 Si (×2)"}, "top": {"eV_against_the_top_on_the_structures_mesh": 0.0, "parting_Si2–I3_Å": 3.43, "bonded": "Si to 1 Ni and 1 Si; I to 1 Si; C to 1 Si (×2)"}, "after": {"eV_against_the_top_on_the_structures_mesh": -0.15, "parting_Si2–I3_Å": 4.04, "bonded": "Si to 1 Ni and 1 Si; I to 1 Si; C to 1 Si (×2)"}}, "at_the_top": {"bonds_to_the_slab_Å": {"Si2–Ni(s)": [2.14], "Si2–Si(s)": [2.85], "I3–Si(s)": [2.57], "C10–Si(s)": [1.96], "C12–Si(s)": [2.0]}, "own_bonds_Å": {"I1–Si2": 2.48, "Si2–C4": 1.92, "C4–C6": 1.5, "C6–C8": 1.34, "C8–C10": 1.49, "C4–C12": 1.56, "C10–C12": 1.57}, "bader_charge_e": -1.22, "bader_charges_e": {"I1": -0.46, "Si2": 1.35, "I3": -0.46, "C4": -0.62, "C6": -0.05, "C8": -0.04, "C10": -0.57, "C12": -0.54}, "work_function_eV": {"clean": 4.92, "with_it": 4.57}, "d_band_centre_of_the_bonded_atoms_when_clean_eV": -2.02, "largest_move_of_a_slab_atom_Å": 0.39, "wavenumbers_cm-1": "67i 21 34 36 48 80 109 122 156 201 244 320 366 421 475 615 638 721 728 767 835 901 925 987 997 1004 1032 1073 1098 1136 1201 1214 1313 1581 2909 2910 2960 3080 3107", "structure_Å": "I1 0.00 0.00 3.19; Si2 -2.05 -0.24 1.81; I3 -3.50 2.78 2.53; C4 -3.44 -1.14 2.80; H5 -3.66 -0.44 3.62; C6 -3.06 -2.50 3.28; H7 -2.22 -2.67 3.96; C8 -3.86 -3.46 2.78; H9 -3.76 -4.52 2.99; C10 -4.87 -2.92 1.83; H11 -5.91 -3.20 2.09; C12 -4.66 -1.36 1.86; H13 -5.55 -0.86 2.26; Si(s) -0.77 -1.63 -0.33; Ni(s) -2.25 0.27 -0.26; Si(s) -2.88 2.52 0.06; Si(s) -4.53 -3.66 0.05; Si(s) -4.37 -0.67 0.01"}}, "notes": ["In RPBE the top lies below the reactants or the products, so the barrier is only the rise to the higher of those."], "run_times": ["a search for a fragment's poses with the learned potential PET-MAD (103 atoms): 836 s on 16 vCPUs (AMD EPYC).", "a search for a step's saddles with the learned potential PET-MAD (103 atoms): 1,068 s on 16 vCPUs (AMD EPYC).", "rev-vdW-DF2 search for a saddle and its ends in our DFT code, with the learned potential PET-MAD choosing the steps (103 atoms): 531 s on 16 vCPUs (AMD EPYC).", "rev-vdW-DF2 relaxation of a slab in our DFT code (90 atoms): 40 s on 16 vCPUs (AMD EPYC).", "rev-vdW-DF2 single point on a slab in our DFT code, with a search for lower electronic states, 3 runs (90 to 103 atoms): 27 to 273 s each on 16 vCPUs (AMD EPYC).", "r²SCAN+rVV10 single point on a slab in our DFT code, with a search for lower electronic states, 2 runs (90 to 103 atoms): 126 to 540 s each on 16 vCPUs (AMD EPYC, Intel Xeon).", "optB88-vdW single point on a slab in our DFT code, with a search for lower electronic states, 2 runs (90 to 103 atoms): 44 to 141 s each on 16 vCPUs (AMD EPYC, Intel Xeon).", "RPBE single point on a slab in our DFT code, with a search for lower electronic states, 2 runs (90 to 103 atoms): 29 to 590 s each on 16 vCPUs (AMD EPYC, Intel Xeon).", "searches for saddles and their ends with a learned potential, and not DFT (103 atoms): 11 s on one shared H100.", "rev-vdW-DF2 force constants of an adsorbate by finite differences in our DFT code, 3 runs (103 atoms): 338 to 1,619 s each on 16 vCPUs (AMD EPYC, Intel Xeon)."]}